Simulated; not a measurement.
{"formula": "MoO3", "space_group": "Cmcm", "property": "phonon spectrum", "method": {"name": "harmonic phonons by finite displacements in r²SCAN", "program": "Our DFT code for the forces and phonopy 4.13 for the dynamical matrices, with our own scripts for the force constants, their interpolation and the sums", "known_error": "In our tests of r²SCAN, 11 of 136 crystals with a measured structure had an imaginary mode, and in 7 crystals whose lowest mode was at 20i to 73i cm⁻¹, VASP's lay within 9 cm⁻¹ of it. Those tests had phonopy's usual interpolation, and not this one, which hasn't been tested against measurement. It's least sure for the softest sound waves, which it can make too stiff or too soft, above all in layers, chains or molecules."}, "notes": ["The force constants are from frozen waves at 8 distinct wavevectors, on a superlattice that is at least 11 Å across.", "The LO–TO splitting is from Born charges and ε∞ found by perturbation theory in our DFT code with r²SCAN.", "The optical frequencies at Γ are without the shift of the longitudinal modes.", "The zone's boundary is listed only where a wave doubles the cell.", "A negative frequency is an imaginary one.", "Wavevectors q are in the reciprocal axes of the conventional cell.", "The remaining notes are on the crystal's structure and ground state.", "A crystal with this formula and space group has been made, but this one began from another, predicted structure, and needn't have the same arrangement of atoms.", "The gap in r²SCAN is typically 20 to 30% too narrow, by our tests."], "caution": "Some of these results are doubtful; see the notes after them.", "values": {"has_imaginary_modes": true, "most_imaginary_frequency_cm-1": -64, "most_imaginary_at": "q = (1, 0, 0)", "highest_frequency_cm-1": 1044, "optical_frequencies_at_gamma_cm-1": [95, 138, 145, 219, 261, 268, 282, 284, 284, 300, 312, 348, 352, 360, 478, 556, 769, 775, 856, 868, 963], "highest_longitudinal_frequency_at_gamma_cm-1": 996, "frequencies_at_zone_boundary_cm-1": {"q = (1, 0, 0)": [-64, -55, -38, -32, 90, 186, 205, 225, 274, 305, 306, 307, 315, 399, 409, 419, 419, 419, 497, 761, 912, 917, 1023, 1044], "q = (1/2, 1/2, 0)": [-59, 71, 72, 151, 166, 201, 206, 227, 274, 288, 292, 301, 307, 335, 364, 373, 423, 446, 530, 803, 821, 842, 1005, 1020], "q = (1, 0, 1/2)": [-37, -37, 138, 138, 153, 153, 220, 220, 246, 246, 293, 293, 391, 391, 394, 394, 402, 402, 682, 682, 914, 914, 1034, 1034], "q = (0, 0, 1/2)": [72, 72, 77, 77, 215, 215, 238, 238, 278, 278, 289, 289, 345, 345, 349, 349, 431, 431, 773, 773, 863, 863, 963, 963], "q = (1/2, 1/2, 1/2)": [117, 117, 147, 147, 164, 164, 231, 231, 267, 267, 308, 308, 357, 357, 372, 372, 400, 400, 742, 742, 826, 826, 1015, 1015]}, "dispersion_cm-1": {"(ζ, 0, 0)": {"ζ = 0": [0, 0, 0, 95, 138, 145, 219, 261, 268, 282, 283, 284, 300, 312, 348, 352, 393, 478, 556, 769, 856, 868, 963, 996], "ζ = 1/4*": [45, 52, 74, 114, 155, 178, 221, 226, 230, 271, 277, 295, 338, 342, 348, 350, 390, 472, 554, 778, 867, 877, 975, 1001], "ζ = 1/2*": [84, 99, 122, 139, 149, 150, 164, 242, 251, 257, 290, 294, 334, 365, 370, 388, 388, 457, 543, 769, 889, 896, 1010, 1015], "ζ = 3/4*": [51, 55, 67, 82, 105, 180, 185, 231, 283, 286, 290, 301, 323, 389, 397, 400, 412, 438, 516, 762, 906, 911, 1018, 1040], "ζ = 1": [-64, -55, -38, -32, 90, 186, 205, 225, 274, 305, 306, 307, 315, 399, 409, 419, 419, 419, 497, 761, 912, 917, 1023, 1044]}, "(0, ζ, 0)": {"ζ = 0": [0, 0, 0, 95, 138, 145, 219, 261, 268, 283, 284, 286, 300, 312, 348, 360, 395, 478, 556, 769, 775, 868, 963, 994], "ζ = 1/4*": [39, 51, 83, 95, 171, 175, 207, 222, 227, 266, 278, 291, 332, 350, 352, 360, 392, 471, 554, 797, 801, 847, 981, 999], "ζ = 1/2*": [85, 89, 102, 146, 152, 158, 175, 227, 235, 240, 290, 293, 335, 364, 384, 388, 391, 456, 542, 804, 852, 855, 1007, 1017], "ζ = 3/4*": [51, 56, 69, 70, 105, 173, 205, 209, 281, 285, 287, 301, 321, 391, 396, 402, 411, 440, 515, 773, 896, 899, 1018, 1038], "ζ = 1": [-64, -55, -38, -32, 90, 186, 205, 225, 274, 305, 306, 307, 315, 399, 409, 419, 419, 419, 497, 761, 912, 917, 1023, 1044]}, "(0, 0, ζ)": {"ζ = 0": [0, 0, 0, 95, 145, 219, 261, 268, 282, 283, 284, 294, 312, 348, 352, 360, 398, 478, 769, 775, 856, 868, 957, 963], "ζ = 1/8*": [21, 21, 48, 93, 146, 220, 260, 265, 280, 283, 283, 294, 317, 348, 351, 359, 400, 474, 770, 775, 856, 868, 958, 963], "ζ = 1/4*": [41, 42, 81, 89, 156, 224, 255, 256, 276, 282, 284, 293, 326, 348, 351, 357, 407, 463, 771, 774, 858, 866, 960, 963], "ζ = 3/8*": [58, 61, 82, 86, 184, 230, 240, 247, 276, 280, 286, 291, 336, 348, 350, 352, 417, 447, 772, 774, 860, 865, 962, 964], "ζ = 1/2": [72, 72, 77, 77, 215, 215, 238, 238, 278, 278, 289, 289, 345, 345, 349, 349, 431, 431, 773, 773, 863, 863, 963, 963]}}, "density_of_states": {"bin_width_cm-1": 100, "percent_of_modes": [9, 16, 21, 22, 7, 2, 2, 4, 8, 3, 7], "percent_imaginary": 0.6}, "mean_frequency_cm-1": null, "zero_point_energy_meV_per_atom": null, "vibrational_entropy_J_per_K_mol_atoms": null, "isochoric_heat_capacity_J_per_K_mol_atoms": null}, "measured": ["Measured on MoO3 (alpha, orthorhombic layered, Pnma): highest zone-centre phonon 992 cm⁻¹ (300 K, micro-Raman).", "Measured on MoO3 (orthorhombic alpha, Pnma): highest zone-centre phonon 996 cm⁻¹ (300 K, micro-Raman).", "Measured on MoO3 (α, orthorhombic, Pnma): highest zone-centre phonon 995 cm⁻¹ (powder, Raman-active modes only, Raman scattering)."], "structure": {"cell": {"a": 5.577, "b": 5.627, "c": 7.285}, "sites": [["Mo", "4c", 0, 0.0843, 0.25], ["O", "4a", 0, 0, 0], ["O", "8g", 0.2414, 0.2761, 0.25]], "relaxed_in": "r²SCAN", "starting_structure": "a guess, made by putting other elements into another crystal's structure, and relaxing or resizing it with learned potentials"}, "ground_state": {"method": "r²SCAN", "program": "our DFT code", "energy_above_hull_meV_per_atom": 5, "magnetic_order": "none"}, "notes_on_the_results": {"notes": ["For the interpolation, each force constant, apart from the dipoles' part, which is summed by Ewald's method, is shared among its pair's periodic images, with weights that fall as the seventh power of their distance, and the shares are then adjusted to meet Born and Huang's conditions of rotational invariance and zero stress. That leaves the modes at the superlattice's own wavevectors as they were calculated.", "There are imaginary modes at 3 of the 8 wavevectors that were calculated. The lowest calculated mode is 64i cm⁻¹ at the zone-boundary point q = (1, 0, 0). It has 100% of its kinetic energy on O. O moves furthest. So the crystal would distort at 0 K, unless zero-point motion prevents it. Heat can make such a structure stable, which harmonic phonons can't show.", "The sums over the modes don't count as values, since they need every mode to be real. With every imaginary mode, which is 0.6% of all, taken as a real one of the same size, the sums over the zone give a mean frequency of 404 cm⁻¹, a zero-point energy of 75.2 meV per atom, and at 298 K an entropy of 19.5 and a heat capacity of 18.1 J/(K·mol of atoms). The lowest gap in the spectrum runs from 478 to 497 cm⁻¹.", "The dispersion's lines are in the reciprocal axes of the conventional cell, and run from Γ up to the wave that doubles the primitive cell. A point with * is interpolated, which is least sure for the lowest branches, and can make a real mode imaginary, or an imaginary one real. At ζ = 0 the longitudinal modes have their shift for that direction.", "The remaining notes are on the crystal's structure and ground state.", "The crystal lies 5 meV per atom above another structure of this formula, one built by analogy with a form of WO₃, in space group P-1."]}, "run_times": {"this_property": ["Our DFT code, r²SCAN single point, 11 runs (8 atoms, 256 k-points): 10 to 22 s each on 4 vCPUs (AMD EPYC), summing to 3.5 min.", "Our DFT code, r²SCAN single point, 42 runs: from 9 s (16 atoms, 128 k-points) to 33 s (32 atoms, 64 k-points) on 16 vCPUs (AMD EPYC), summing to 13 min.", "Our DFT code, r²SCAN DFPT permittivity and Born charges with their ground state (8 atoms, 144 k-points, further k-points of its own for the field's response): 13 s on 16 vCPUs (AMD EPYC).", "phonopy, phonon spectrum and thermal properties from given force constants (8 atoms): 3 s on 4 vCPUs (AMD EPYC).", "phonopy, phonon spectrum and thermal properties from given force constants (8 atoms): 11 s on 1 vCPU (Intel Xeon).", "phonopy, phonon density of states from given force constants (8 atoms): 4 s on 1 vCPU (Intel Xeon).", "phonopy, phonon dispersion from given force constants (8 atoms): 1 s on 1 vCPU (Intel Xeon).", "Together these used 3.7 vCPU-hours."]}}